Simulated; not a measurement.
{"formula": "Y3Os8B6", "space_group": "Fmmm", "property": "Bader charges", "method": {"name": "r²SCAN, with Bader's analysis of the density", "program": "our DFT code", "known_error": "In our tests on over 100 crystals, our DFT code's and VASP's mean charges of an element differed by 0.01 e in the median, and by about 0.3 e at most, in perchlorates, where our DFT code's match a calculation with all the electrons."}, "notes": ["Sites are numbered by element in the order of the structure's list, and are given only where an element's atoms differ by 0.05 e or more.", "A Bader charge is not an oxidation state: in a salt it's usually smaller, and in an alloy it also counts how the atoms share the space.", "Our own script averages the atoms' charges, and gives any maximum of the density on a bond between two like atoms of a non-metal or metalloid to those atoms.", "Electrons between the atoms, as in an electride, count as an atom's unless the density has a maximum there.", "The values leave out spin–orbit coupling."], "values": {"mean_charges_e": {"Y": 1.76, "Os": -0.46, "B": -0.27}, "charges_of_unlike_sites_e": {"Os1": -0.63, "Os2": -0.46, "Os3": -0.38}, "mean_basin_volumes_Å3": {"Y": 13.8, "Os": 17.5, "B": 8.2}}, "structure": {"cell": {"a": 5.497, "b": 9.509, "c": 17.643}, "sites": [["Y", "4a", 0, 0, 0], ["Y", "8i", 0, 0, 0.179], ["Os", "8f", 0.25, 0.25, 0.25], ["Os", "8i", 0, 0, 0.4202], ["Os", "16j", 0.25, 0.25, 0.09], ["B", "8h", 0, 0.318, 0], ["B", "16m", 0, 0.1509, 0.3252]], "relaxed_in": "r²SCAN", "starting_structure": "a calculated one from the Materials Project"}, "ground_state": {"method": "r²SCAN", "program": "our DFT code", "energy_above_hull_meV_per_atom": 60, "magnetic_order": "none"}, "run_times": {"this_property": ["Our DFT code, r²SCAN single point with Bader charges (17 atoms, 384 k-points): 28 s on 16 vCPUs (AMD EPYC)."]}}